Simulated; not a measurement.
{"formula": "Y4Sn3", "space_group": "I-43d", "property": "orbital make-up of the electronic states", "method": {"name": "r²SCAN, with Löwdin's projections of the states", "program": "our DFT code", "known_error": "In our tests on 61 crystals, our DFT code and VASP agreed within 0.05 eV on a centre and 1 point on a share nine times in ten, but another choice of orbitals often changes a share by 10 to 60% of itself, and typically moves a centre by 0.1 eV, or by 0.3 for an early metal's d and 0.7 for a metal's p."}, "notes": ["Our DFT code projects the states on free atoms' orbitals, made orthogonal by Löwdin's method, and our own script averages over energy, so counts and shares are approximate.", "A shell's centre is the mean energy of the middle 80% of its filled states, over all its element's atoms, and its marks are the means around their 10% and 90% points. Its count includes its share of the bonds, so a formally empty shell has one too.", "Energies are from the Fermi level, and states are counted down to −17 eV. A shell may have gaps between its marks, so its centre is a mean and needn't be a level. Weight in a distant band can pull a mark far out, and the centre too.", "Densities of states are of both spins, and are converged to about 5%, except beside narrow peaks and in dips. Those at the Fermi level are averaged over about 0.1 eV, so beside a steep edge they take in its tail.", "The rest of the states lies in shells that aren't named, such as most elements' outer s, or in no orbital, as between the atoms. Most metals' empty p shells aren't projected on, so their neighbours' counts and shares take in part of that weight.", "The d shell of Y is wide enough to take in part of the neighbours' states, so its weight in the filled states and at the Fermi level can be too high.", "These states are calculated without spin–orbit coupling, which would split Sn 5p."], "caution": "Some of these results are doubtful; see the notes after them.", "structure": {"cell": {"a": 9.3}, "sites": [["Y", "16c", 0.0699, 0.0699, 0.0699], ["Sn", "12a", 0.375, 0, 0.25]], "relaxed_in": "r²SCAN", "starting_structure": "a calculated one from the Open Quantum Materials Database"}, "values": {"filled_shells": {"Y 4d": {"electrons_per_atom": 2.0, "centre_eV": -2.16, "lower_mark_eV": -6.2, "upper_mark_eV": -0.8}, "Sn 5s": {"electrons_per_atom": 1.4, "centre_eV": -7.52, "lower_mark_eV": -8.2, "upper_mark_eV": -6.1}, "Sn 5p": {"electrons_per_atom": 3.2, "centre_eV": -2.12, "lower_mark_eV": -3.6, "upper_mark_eV": -1.0}}, "states_at_the_fermi_level_per_eV_per_atom": 0.098, "mean_states_per_eV_per_atom_in_ranges_from_the_fermi_level": {"−1.5 to 0 eV": 0.58, "−0.3 to 0 eV": 0.046, "0 to 0.3 eV": 1.09, "0 to 1.5 eV": 0.79}, "shares_at_the_fermi_level_percent": {"Y 4d": 90, "Sn 5p": 4, "the rest": 6}, "states_at_the_fermi_level_per_eV_per_atom_of_its_element": {"Y 4d": 0.16, "Sn 5s": 0.001, "Sn 5p": 0.008}}, "ground_state": {"method": "r²SCAN", "program": "our DFT code", "energy_above_hull_meV_per_atom": 0, "magnetic_order": "none"}, "notes_on_the_results": {"notes": ["Averaged over about 0.1 eV, the curve that gives the ranges' means has 0.393 at its own Fermi level, so the figures at the Fermi level depend much on how the states are smeared and sampled.", "Within 1.5 eV of the Fermi level the density of states, per eV and atom and averaged over about 0.1 eV, is highest (1.37) at −1.25 eV. It stays above half of that from −1.73 to −1.07 eV, which reaches beyond those 1.5 eV. Within 1.5 eV of the Fermi level it is lowest (0.043) at −0.15 eV.", "The remaining notes are on the crystal's structure and ground state.", "The ground state's bands, in r²SCAN, touch or overlap only slightly, and that functional can close a real gap."]}, "run_times": {"this_property": ["Our DFT code, r²SCAN single point with density of states (14 atoms, 6×6×6 k-mesh, 10×10×10 k-mesh for the density of states): 34 s on 16 vCPUs (AMD EPYC)."]}}